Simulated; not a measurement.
{"material": "amorphous Ga₀.₇Nb₀.₃O₁.₈ on Si", "family": "amorphous insulators on silicon, germanium and other cubic channels", "design": {"channel": "Si", "host": "Ga", "guest": "Nb", "share": 0.3, "nitrogen": 0}, "what": "one cell of amorphous Ga₀.₇Nb₀.₃O₁.₈", "formula": "Ga28Nb12O72", "method": "Quenched from the melt with the learned potential PET-MAD, which also gave the vibrations, and relaxed with its cell in r²SCAN (our DFT code). The gap with vibrations is from one snapshot, so its difference from the gap at rest is noisy. A gap is at Γ. It passes over one filled level for every 20 anions, and up to as many empty ones that are spread over fewer than ten atoms. The optical permittivity is from r²SCAN in VASP.", "check_against_measurements": {"summary": "This method failed its check, against internal photoemission from one group on 12 channels and photoemission from seven groups on silicon. Between channels, a change in the insulator's conduction edge over the channel's valence edge was 0.68 eV off (root mean square), where 0.5 was allowed and predicting no change gives 0.70. A change of insulator was 0.69 eV off for electrons, against 0.64, and 0.87 for holes, against 0.92. Without silica, both were about twice as far off as predicting no change. Against internal photoemission, the conduction edges of insulators other than silica lay 0.5 eV too low on silicon, on average, and 0.5 eV too high on germanium. Barriers for holes were 0.7 eV too high on average, and Al₂O₃'s and HfO₂'s on silicon 0.9 to 2.3 eV too high. Nine of the alloy channels weren't compared, SiGe among them. The channel's gap, which the barrier for electrons subtracts, is unchecked, as are the density, the permittivity and the bonds.", "properties": {}}, "caveats": ["By our own rule, a cell is partly crystallised if its cations' strongest Bragg peak is over half a perfect crystal's. Glassy ones have 0.15 to 0.4 of it, and some lie between.", "The hybrid's gaps of these glasses can miss those of real films by about 2 eV either way. Silica's is 9.9 eV against a measured 8.9 (Afanas'ev and Stesmans, 2000)."], "quench_ps": 14.4, "partly_crystallised": false, "density_g_cm3": 4.29, "optical_permittivity_zz": 3.465, "gap_ev": {"r2scan": 3.671, "hse06": 4.796, "dielectric_dependent_pbe0": 5.932, "dielectric_dependent_pbe0_with_vibrations": 5.648}, "cations": {"Ga": {"anions_around": 4.357, "median_bond_angstrom": 1.878}, "Nb": {"anions_around": 5.417, "median_bond_angstrom": 1.941}}, "largest_force_left_ev_angstrom": 0.044, "structure_from_learned_potential": {"lattice_angstrom": [[11.78, 0.0, 0.0], [0.0, 11.78, 0.0], [0.0, 0.0, 11.78]], "sites_fractional": [["O", 0.0175, 0.308, 0.4367], ["O", 0.8456, 0.1152, 0.991], ["O", 0.5228, 0.8422, 0.397], ["Ga", 0.5373, 0.7593, 0.2728], ["Ga", 0.2522, 0.164, 0.8339], ["O", 0.1556, 0.0381, 0.8563], ["O", 0.7439, 0.8824, 0.9941], ["Ga", 0.7509, 0.886, 0.1516], ["Ga", 0.4015, 0.5774, 0.6758], ["O", 0.0415, 0.882, 0.3579], ["Ga", 0.1638, 0.885, 0.465], ["O", 0.4253, 0.6542, 0.5386], ["O", 0.5246, 0.572, 0.7647], ["Ga", 0.3817, 0.3818, 0.2689], ["Ga", 0.093, 0.1679, 0.4293], ["Ga", 0.2312, 0.2307, 0.097], ["Nb", 0.3777, 0.0488, 0.2133], ["O", 0.8266, 0.2014, 0.3415], ["Ga", 0.9002, 0.8251, 0.3759], ["O", 0.8551, 0.3522, 0.6157], ["O", 0.6036, 0.8242, 0.147], ["O", 0.0911, 0.2119, 0.0025], ["Nb", 0.8654, 0.3069, 0.4478], ["Ga", 0.4412, 0.5997, 0.0912], ["O", 0.0734, 0.7236, 0.7913], ["O", 0.9632, 0.1527, 0.8082], ["O", 0.7067, 0.9893, 0.7816], ["Ga", 0.8844, 0.2191, 0.6962], ["O", 0.8463, 0.5592, 0.1724], ["O", 0.2007, 0.5823, 0.5363], ["O", 0.3792, 0.8932, 0.1949], ["O", 0.149, 0.3733, 0.1362], ["O", 0.0328, 0.119, 0.2925], ["O", 0.883, 0.1441, 0.561], ["O", 0.2055, 0.2712, 0.7397], ["Nb", 0.7286, 0.1131, 0.8765], ["Ga", 0.8588, 0.7999, 0.9158], ["O", 0.9609, 0.7228, 0.0228], ["O", 0.4125, 0.6736, 0.2301], ["O", 0.4519, 0.0846, 0.3548], ["O", 0.7484, 0.2301, 0.7731], ["Ga", 0.2786, 0.774, 0.2279], ["O", 0.3238, 0.2032, 0.9695], ["O", 0.6662, 0.7645, 0.5949], ["O", 0.6173, 0.3761, 0.5992], ["O", 0.5758, 0.5548, 0.0229], ["Nb", 0.0097, 0.0715, 0.9371], ["Ga", 0.2203, 0.5054, 0.175], ["O", 0.0878, 0.0379, 0.5149], ["O", 0.8024, 0.4438, 0.386], ["Nb", 0.6351, 0.5843, 0.8813], ["O", 0.4293, 0.7239, 0.9955], ["O", 0.2693, 0.5666, 0.7561], ["O", 0.9975, 0.0289, 0.1112], ["O", 0.8996, 0.2806, 0.1393], ["Ga", 0.8938, 0.5784, 0.0239], ["Ga", 0.1055, 0.7597, 0.0555], ["O", 0.2389, 0.2189, 0.4544], ["Ga", 0.2209, 0.4173, 0.7183], ["O", 0.8616, 0.8789, 0.5189], ["O", 0.4799, 0.0876, 0.108], ["Nb", 0.4795, 0.3399, 0.5399], ["O", 0.1987, 0.6503, 0.1315], ["O", 0.2269, 0.0743, 0.1487], ["O", 0.252, 0.7615, 0.3828], ["O", 0.5941, 0.1543, 0.933], ["O", 0.7723, 0.031, 0.2026], ["O", 0.7853, 0.6469, 0.9323], ["O", 0.6106, 0.758, 0.8556], ["O", 0.1608, 0.8141, 0.6097], ["Ga", 0.1112, 0.9889, 0.233], ["Ga", 0.3392, 0.8296, 0.9265], ["Ga", 0.6534, 0.8502, 0.7349], ["Nb", 0.8928, 0.1323, 0.1909], ["O", 0.8198, 0.7881, 0.2492], ["O", 0.4621, 0.9342, 0.9389], ["Ga", 0.9464, 0.9997, 0.5688], ["Nb", 0.3378, 0.0967, 0.4659], ["O", 0.9779, 0.4647, 0.9727], ["Ga", 0.7364, 0.426, 0.6877], ["O", 0.2421, 0.9981, 0.3618], ["Ga", 0.3019, 0.6209, 0.4287], ["O", 0.8441, 0.6786, 0.429], ["O", 0.3022, 0.8579, 0.775], ["O", 0.4496, 0.1887, 0.5586], ["Ga", 0.5714, 0.8306, 0.9923], ["Nb", 0.8253, 0.7137, 0.6112], ["O", 0.9751, 0.9171, 0.9089], ["Ga", 0.5211, 0.7858, 0.5355], ["O", 0.7738, 0.5726, 0.645], ["O", 0.2787, 0.4973, 0.3267], ["O", 0.3341, 0.2449, 0.2202], ["O", 0.371, 0.4644, 0.1266], ["O", 0.3176, 0.9913, 0.5792], ["O", 0.7072, 0.4517, 0.8361], ["O", 0.6323, 0.6274, 0.297], ["Nb", 0.1244, 0.8721, 0.7693], ["O", 0.9782, 0.6691, 0.5894], ["O", 0.8238, 0.7877, 0.7547], ["O", 0.3694, 0.4243, 0.6202], ["Ga", 0.3945, 0.9662, 0.7129], ["Ga", 0.0147, 0.344, 0.0533], ["Ga", 0.4491, 0.0986, 0.9515], ["O", 0.3927, 0.096, 0.7958], ["O", 0.0758, 0.4789, 0.6995], ["O", 0.5147, 0.8871, 0.6603], ["Nb", 0.1127, 0.6259, 0.6589], ["O", 0.4819, 0.3764, 0.3869], ["O", 0.187, 0.8266, 0.9441], ["O", 0.0055, 0.945, 0.7011], ["O", 0.1517, 0.8516, 0.1719], ["Nb", 0.7809, 0.5911, 0.3098]]}, "structure_after_r2scan": {"lattice_angstrom": [[12.061, -0.176, -0.209], [-0.176, 11.576, -0.239], [-0.209, -0.239, 11.707]], "sites_fractional": [["O", 0.0242, 0.3164, 0.4256], ["O", 0.8456, 0.1309, 0.0021], ["O", 0.5291, 0.8455, 0.4065], ["Ga", 0.5387, 0.7645, 0.2769], ["Ga", 0.2603, 0.1659, 0.8324], ["O", 0.1573, 0.0459, 0.8671], ["O", 0.7468, 0.8686, 0.006], ["Ga", 0.7516, 0.8767, 0.1622], ["Ga", 0.3942, 0.5763, 0.6768], ["O", 0.0377, 0.7588, 0.3928], ["Ga", 0.1503, 0.8332, 0.4746], ["O", 0.4175, 0.6579, 0.5443], ["O", 0.5154, 0.564, 0.7648], ["Ga", 0.3895, 0.3987, 0.2631], ["Ga", 0.0712, 0.1579, 0.4496], ["Ga", 0.232, 0.2503, 0.0805], ["Nb", 0.3757, 0.0783, 0.2031], ["O", 0.8297, 0.2032, 0.3444], ["Ga", 0.8986, 0.799, 0.4002], ["O", 0.8486, 0.3402, 0.5903], ["O", 0.6007, 0.835, 0.1548], ["O", 0.0887, 0.2247, 0.9897], ["Nb", 0.8763, 0.3321, 0.4259], ["Ga", 0.4431, 0.616, 0.0863], ["O", 0.0867, 0.7042, 0.8022], ["O", 0.9351, 0.1377, 0.8063], ["O", 0.7128, 0.997, 0.7975], ["Ga", 0.9003, 0.2192, 0.6789], ["O", 0.8184, 0.562, 0.1534], ["O", 0.1838, 0.5869, 0.5202], ["O", 0.3528, 0.9124, 0.1451], ["O", 0.1545, 0.3896, 0.1254], ["O", 0.024, 0.1031, 0.3025], ["O", 0.9605, 0.1345, 0.5632], ["O", 0.2004, 0.2602, 0.7345], ["Nb", 0.7444, 0.1352, 0.8732], ["Ga", 0.855, 0.7959, 0.919], ["O", 0.9586, 0.7187, 0.0241], ["O", 0.4065, 0.6979, 0.2231], ["O", 0.4406, 0.0943, 0.3498], ["O", 0.7643, 0.2431, 0.7515], ["Ga", 0.2749, 0.7966, 0.2278], ["O", 0.333, 0.2231, 0.9648], ["O", 0.6597, 0.7531, 0.6054], ["O", 0.6096, 0.3671, 0.601], ["O", 0.5727, 0.5667, 0.0224], ["Nb", 0.0142, 0.0713, 0.9302], ["Ga", 0.2288, 0.5222, 0.1723], ["O", 0.0991, 0.9848, 0.4873], ["O", 0.8057, 0.4572, 0.3595], ["Nb", 0.6292, 0.5803, 0.8794], ["O", 0.4314, 0.7361, 0.9901], ["O", 0.262, 0.5589, 0.7453], ["O", 0.0041, 0.0469, 0.1034], ["O", 0.9206, 0.2918, 0.1628], ["Ga", 0.8854, 0.573, 0.0154], ["Ga", 0.0977, 0.7679, 0.0641], ["O", 0.2184, 0.1972, 0.4797], ["Ga", 0.221, 0.4038, 0.696], ["O", 0.8625, 0.8794, 0.5304], ["O", 0.484, 0.1155, 0.1076], ["Nb", 0.4748, 0.3381, 0.5332], ["O", 0.1983, 0.6661, 0.1337], ["O", 0.2248, 0.0946, 0.1257], ["O", 0.2675, 0.7752, 0.3861], ["O", 0.6101, 0.1753, 0.9232], ["O", 0.7843, 0.0242, 0.2084], ["O", 0.7841, 0.6402, 0.9199], ["O", 0.611, 0.7569, 0.8565], ["O", 0.1764, 0.7874, 0.6287], ["Ga", 0.1242, 0.0169, 0.2145], ["Ga", 0.3433, 0.8628, 0.9737], ["Ga", 0.6597, 0.8507, 0.743], ["Nb", 0.8962, 0.1346, 0.1903], ["O", 0.8136, 0.7759, 0.2633], ["O", 0.4778, 0.9508, 0.9443], ["Ga", 0.977, 0.975, 0.579], ["Nb", 0.3212, 0.0823, 0.4625], ["O", 0.9601, 0.4532, 0.9658], ["Ga", 0.7316, 0.3966, 0.6971], ["O", 0.2489, 0.0138, 0.3269], ["Ga", 0.2983, 0.6279, 0.433], ["O", 0.807, 0.6698, 0.4461], ["O", 0.307, 0.872, 0.8026], ["O", 0.437, 0.1874, 0.549], ["Ga", 0.5745, 0.8352, 0.9922], ["Nb", 0.8126, 0.6924, 0.6188], ["O", 0.9696, 0.9158, 0.9167], ["Ga", 0.5215, 0.7866, 0.543], ["O", 0.7681, 0.5519, 0.6642], ["O", 0.2873, 0.5073, 0.3231], ["O", 0.3327, 0.2583, 0.2139], ["O", 0.3728, 0.4788, 0.1228], ["O", 0.3259, 0.9748, 0.5744], ["O", 0.6885, 0.4388, 0.8422], ["O", 0.6154, 0.6214, 0.2809], ["Nb", 0.143, 0.8539, 0.7871], ["O", 0.9655, 0.6602, 0.6086], ["O", 0.8171, 0.7919, 0.7578], ["O", 0.3611, 0.4208, 0.6076], ["Ga", 0.3974, 0.9623, 0.7171], ["Ga", 0.0143, 0.3483, 0.0558], ["Ga", 0.4669, 0.1185, 0.9477], ["O", 0.3973, 0.1024, 0.7954], ["O", 0.0778, 0.4558, 0.6733], ["O", 0.5195, 0.8895, 0.6711], ["Nb", 0.1078, 0.6133, 0.6545], ["O", 0.4851, 0.3825, 0.3831], ["O", 0.1889, 0.8366, 0.9627], ["O", 0.0356, 0.9348, 0.7127], ["O", 0.1298, 0.8605, 0.1942], ["Nb", 0.7641, 0.6009, 0.2925]]}, "run_times": ["r²SCAN and HSE06 on the channel's crystal in our DFT code (8 atoms): 26 s on 16 vCPUs (Intel Xeon).", "melt, quench and vibrations of the glass with PET-MAD, 6 runs (112 atoms): 2,828 to 3,188 s each on 4 vCPUs (AMD EPYC).", "r²SCAN relaxation of the glass in our DFT code, 6 runs (112 atoms): 239 to 652 s each on 16 vCPUs (AMD EPYC).", "levels of the glass in our DFT code, once with HSE06 and twice with dielectric-dependent PBE0, 6 runs (112 atoms): 345 to 724 s each on 16 vCPUs (AMD EPYC, Intel Xeon).", "melt and quench of the insulator on the channel with PET-MAD, 10 runs (227 atoms): 725 to 1,385 s each on 16 vCPUs (AMD EPYC, Intel Xeon).", "r²SCAN relaxation of the stack in our DFT code, 10 runs (227 atoms): 119 to 285 s each on 16 vCPUs (AMD EPYC, Intel Xeon)."]}